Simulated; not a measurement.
{"formula": "SrCo3B2", "space_group": "P6/mmm", "property": "electric field gradients and quadrupole couplings", "method": {"name": "r²SCAN", "program": "dft", "known_error": "In our tests on 74 crystals, 83 quadrupole couplings of various elements lay typically 10% from the measured ones, and within 25% four times in five, though small ones can be far off."}, "notes": ["The gradients are for atoms at rest. Vzz is the tensor's principal value of largest size. A coupling is the size of eQVzz/h, for the isotope's tabulated quadrupole moment Q (Stone, IAEA, INDC(NDS)-0833, 2021).", "The remaining notes are on the crystal's structure and ground state.", "r²SCAN puts the magnetic metals Cr, Fe and Co too low in energy beside many of their compounds, so one that has been made can seem unstable, most of all where that element is among its competing phases."], "caution": "Some of these results are doubtful; see the notes after them.", "values": {"sites": {"Sr": {"Vzz_1e21_V_per_m2": 23.3, "asymmetry": 0.0, "isotope": "87Sr", "quadrupole_coupling_size_MHz": 172, "highest_NQR_line_MHz": 28.6}, "Co": {"Vzz_1e21_V_per_m2": -2.77, "asymmetry": 0.12, "isotope": "59Co", "quadrupole_coupling_size_MHz": 28.2, "highest_NQR_line_MHz": 6.03}, "B": {"Vzz_1e21_V_per_m2": 0.26, "asymmetry": 0.0, "Vzz_axis": "along c", "isotope": "11B", "quadrupole_coupling_size_MHz": 0.256, "highest_NQR_line_MHz": 0.128}}}, "structure": {"cell": {"a": 5.285, "c": 2.758}, "sites": [["Sr", "1a", 0, 0, 0], ["Co", "3g", 0.5, 0, 0.5], ["B", "2c", "1/3", "2/3", 0]], "relaxed_in": "r²SCAN", "starting_structure": "a calculated one from the Alexandria database"}, "ground_state": {"method": "r²SCAN", "program": "dft", "energy_above_hull_meV_per_atom": 188, "magnetic_order": "none"}, "notes_on_the_results": {"notes": ["By Löwdin's projections, B's p orbital along the axis of Vzz holds 0.85 electrons, and the two across it 0.92 each on average. These counts move charge from anions to cations, so they compare only between sites with like neighbours, and to about 0.03 electron. In our tests an imbalance of under 0.2 electron followed the gradient poorly.", "At Sr and Co, a coarser mesh of k-points may change the gradient by up to a quarter, or by 0.04 × 10²¹ V/m² where it is small."]}, "run_times": {"this_property": ["r²SCAN single point with electric field gradients, 2 runs (6 atoms): 31 s (3,312 k-points) and 59 s (7,680 k-points) on 4 vCPUs (Intel Xeon).", "r²SCAN single point (6 atoms, 1,800 k-points): 22 s on 4 vCPUs (Intel Xeon).", "Together these used 7.5 vCPU-minutes."]}}